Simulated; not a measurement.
{"formula": "CaIrGe3", "space_group": "I4mm", "property": "surface energy and work function", "of": {"face": "(1 0 0)", "termination": "CaIrGe3, with CaIrGe3 at 2.21 Å beneath it as cut"}, "method": {"name": "r²SCAN on a slab", "program": "dft", "known_error": "In our r²SCAN tests, work functions were 0.2 eV too low on average and up to 0.7 (37 faces of 16 crystals), and five elements' mean surface energies within 21% of measurement; compounds' are untested."}, "notes": ["The surface stress is rough: in our test on one face of a metal, it went from 0.8 to 1.9 N/m with the mesh and the thickness.", "The cut breaks 18.1 Ca–Ge (3.24 to 3.37 Å), 9.1 Ca–Ir (3.46 Å), 4.5 Ge–Ge (2.71 Å) and 4.5 Ir–Ge (2.45 Å) bonds per nm², for the two new faces together.", "The slab is bare and stoichiometric. A learned potential (PET-OMat) chose its cut and starting positions, from which r²SCAN relaxed it. A reconstruction may have been missed, and no other thickness was tried.", "The values leave out spin–orbit coupling."], "values": {"surface_energy_J_per_m2": 0.93, "work_function_eV": 4.17, "tensile_surface_stress_averaged_over_directions_N_per_m": 1.2, "outer_atoms_move_out_from_slab_middle_A": {"Ir": -0.17, "Ge": {"least": -0.05, "greatest": 0.07}, "Ca": -0.31}}, "structure": {"cell": {"a": 4.413, "c": 10.004}, "sites": [["Ca", "2a", 0, 0, 0], ["Ir", "2a", 0, 0, 0.3511], ["Ge", "2a", 0, 0, 0.5877], ["Ge", "4b", 0, 0.5, 0.245]], "relaxed_in": "r²SCAN", "starting_structure": "a calculated one, made by putting other elements into a structure from the Materials Project or the Crystallography Open Database and relaxing it with the learned potential PET-OMat", "slab": {"atoms": 30, "thickness_A": 13.2, "surface_cell": {"a": 4.41, "b": 10.0, "gamma": 90.0}}}, "ground_state": {"method": "r²SCAN", "program": "dft", "energy_above_hull_meV_per_atom": 1, "magnetic_order": "none"}, "run_times": {"this_property": ["The learned potential PET-OMat, first guess at the structure, which DFT may not use (5 atoms): 10 s on 4 vCPUs (AMD EPYC).", "The learned potential PET-OMat, screening and relaxations of candidate slabs, 3 runs (at most 112 atoms): from 28 s (1 face) to 3.3 min (12 faces) on 16 vCPUs (AMD EPYC), summing to 4.3 min.", "r²SCAN relaxation in a fixed cell, 6 runs (cell with vacuum): from 17 s (15 atoms, 81 k-points, 5 steps) to 95 s (40 atoms, 35 k-points, 7 steps) on 16 vCPUs (AMD EPYC), summing to 5.8 min.", "r²SCAN single point, 8 runs: from 33 s (10 atoms, 1,053 k-points) to 1.8 min (40 atoms, 70 k-points, cell with vacuum) on 16 vCPUs, summing to 8.2 min.", "r²SCAN single point, 4 runs: from 17 s (5 atoms, 13×13×13 k-mesh) to 68 s (5 atoms, 2,340 k-points) on 4 vCPUs, summing to 3.3 min.", "Together these used 5.1 vCPU-hours.", "These runs were for 6 cuts of its faces together."]}}